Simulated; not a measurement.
{"step": "CCN* → CN* + C*", "face": "MnP-type RhSi(011)", "about": "Part of a survey of atoms and small clusters of C, B, Si and P, some with N or O, which a precursor or co-reactant might leave in the thermal atomic layer deposition of RhSi on itself. The slab was cut from the crystal at rev-vdW-DF2's lattice (a = 5.570, b = 3.107, c = 6.393 Å), and is 7.0 Å thick, with its lowest 50% of atoms held and Si outermost. In rev-vdW-DF2 it had the lowest surface energy of 38 endings of 9 low-index faces that aren't polar, each in its smallest cell, at chemical potentials midway between those of the film's equilibria with its two neighbouring solids. In rev-vdW-DF2's tests of this slab with Cl, CO and an adatom, a finer k-mesh than the energies' moved an energy of adsorption by up to 0.02 eV (1.2%), and more held layers by 0.05 eV (3.8%), where the percentages are of those energies' mean size. The film is taken to be this form of the crystal, though it may grow in another, or be amorphous.", "method": "Plane-wave PAW DFT in our DFT code. rev-vdW-DF2 made the structures and vibrations, from starts that learned potentials proposed, and r²SCAN+rVV10, optB88-vdW and RPBE are single points on those structures. optB88-vdW is close kin to rev-vdW-DF2, so their agreement shows little, and RPBE has no dispersion, so it binds large fragments too weakly. A star marks what is adsorbed. Each fragment is alone in its cell on a clean face, where a film that grows is crowded and rough. Energies are electronic, with no zero-point energy unless they say so. The slab is Rh48Si48, with its lowest 48 atoms held, in a cell of 1.58 nm² by 22.5 Å, with a dipole correction. Its k-mesh is 2×2 shifted for structures and 2×2 shifted for energies, which are extrapolated from a Gaussian smearing of 0.2 eV. Each energy had a search for lower electronic states. rev-vdW-DF2's also tested for a magnet, and the other methods have spin only where it found one. Wavenumbers are with the slab held still, so by the reduced mass the stretch of a bond to one of its atoms is too low, by up to about half where that atom is much the lighter. Reactants and products are each at their lowest found, and apart, from runs that aren't among those timed here. Atoms count as bonded within 1.22 times the sum of their covalent radii plus 0.1 Å, and hollows of different stacking aren't told apart.", "search": "The learned potential PET-MAD began 18 scans and 40 guesses with the bonds half made, and refined the lowest, which it also tried at 24 other places. Another learned potential climbed from 32 copies of the lowest tops. DFT tried 3 of the lowest paths, and a lower one may exist. Moves between sites and conformers are taken to be faster than the step. One calculator jumped between all these structures, which is the likely cause of any warning on its trajectory's energy.", "known_errors": ["Against 15 barriers of small molecules on Ru, Rh, Ir and NiAl, derived from measurements (three are those of functionals that match molecular beams, one of them RPBE), the mean absolute error was 0.41 eV (46% of the mean size) in rev-vdW-DF2, 0.50 (55%) in r²SCAN+rVV10, 0.35 (39%) in optB88-vdW and 0.16 (18%) in RPBE. On average rev-vdW-DF2 put the 7 from the gas 0.56 eV (77%) too low, the 5 splittings on the surface 0.29 eV (31%) too low and the 3 recombinations 0.28 eV (22%) too high. In rev-vdW-DF2, 29 differences between them of over 0.2 eV (0.87 on average) were 58% off, and 86% had the right sign. So rev-vdW-DF2 missed our pass mark (0.2 eV and 25%, with differences under 50% off and 85% right in sign). RPBE met it. Trends between faces are barely tested. No measured case had a halogen, a precursor or a large ligand, or was on Mo or a silicide.", "No measured case had B, Si, P, a bare cluster or a C–C scission, and the error in an energy of formation grows with each atom.", "A random 162 steps were searched again on PET-MAD alone, about three times as hard and from another seed. In rev-vdW-DF2 its top was over 0.1 eV lower (about 14% of a typical barrier) in 24, and that much higher in 11. Only 10 of the lower ones were converged saddles that lead to the products, and those were at most 0.5 eV lower.", "As a test of the program alone, VASP made r²SCAN+rVV10 single points on the same structures for 1099 steps of smaller fragments without spin. Its barriers differed from our DFT code's by a mean 0.004 eV (0.6% of their mean size), and by at most 0.03."], "outcome": "The top is a saddle that was converged on DFT's forces, with a negative curvature along its mode. DFT relaxations from its two sides gave the structures before and after it. Those could stop at 0.05 eV/Å, so either may be a shelf and no true minimum.", "top_above_the_reactants_eV": {"rev-vdW-DF2": 1.91, "r²SCAN+rVV10": 2.01, "optB88-vdW": 1.91, "RPBE": 1.93, "range": "0.10 eV, 5% of their mean size (0.10 eV without RPBE)"}, "reaction_energy_eV": {"rev-vdW-DF2": 0.69, "r²SCAN+rVV10": 0.61, "optB88-vdW": 0.61, "RPBE": 0.3, "range": "0.39 eV, 71% of their mean size (0.08 eV without RPBE)", "signs": "agree"}, "rates": {"about": "By transition-state theory, at kT/h over the highest in free energy of the top and the two sides, with no tunnelling, diffusion or count of equivalent paths. Where two fragments meet, a constant is per site, and is to be multiplied by both coverages. The adsorbate's atoms vibrate harmonically on a rigid slab, with imaginary modes and those under 50 cm⁻¹ raised to that, which understates the entropy of what is loosely bound.", "°C": [200, 300, 400], "forward": {"rev-vdW-DF2_zero_point_change_to_the_top_eV": -0.06, "rev-vdW-DF2_prefactor_over_the_top_at_300_°C_per_s": "5.9e+12", "log10_rate_constant_per_s": {"rev-vdW-DF2": [-6.9, -3.5, -1.0], "r²SCAN+rVV10": [-8.1, -4.4, -1.8], "optB88-vdW": [-7.0, -3.5, -1.0], "RPBE": [-7.1, -3.6, -1.2], "range": [1.2, 0.9, 0.8], "range_without_RPBE": [1.2, 0.9, 0.8]}}, "backward": {"rev-vdW-DF2_zero_point_change_to_the_top_eV": -0.02, "rev-vdW-DF2_prefactor_over_the_top_at_300_°C_per_s": "3.6e+11", "log10_rate_constant_per_s": {"rev-vdW-DF2": [-1.2, 1.1, 2.6], "r²SCAN+rVV10": [-3.1, -0.6, 1.2], "optB88-vdW": [-2.0, 0.3, 2.0], "RPBE": [-5.5, -2.6, -0.5], "range": [4.3, 3.7, 3.1], "range_without_RPBE": [1.9, 1.7, 1.4]}}}, "in_rev-vdW-DF2": {"apart": {"CCN*": "C to 2 Rh and 1 Si; N to 1 Si", "C*": "C to 2 Rh and 2 Si", "CN*": "C to 1 Si"}, "along_the_path": {"before": {"eV_against_the_top_on_the_structures_mesh": -1.92, "parting_C1–C2_Å": 1.34, "bonded": "C to 2 Rh and 1 Si; N to 1 Si"}, "top": {"eV_against_the_top_on_the_structures_mesh": 0.0, "parting_C1–C2_Å": 2.12, "bonded": "C to 2 Rh and 1 Si; C to 1 Rh; N to 1 Si"}, "after": {"eV_against_the_top_on_the_structures_mesh": -0.6, "parting_C1–C2_Å": 3.08, "bonded": "C to 2 Rh and 1 Si; C to 1 Rh; N to 1 Si"}}, "at_the_top": {"bonds_to_the_slab_Å": {"C1–Si(s)": [1.84], "C1–Rh(s)": [1.95, 2.18], "C2–Rh(s)": [2.0], "N3–Si(s)": [1.89]}, "own_bonds_Å": {"C2–N3": 1.21}, "bader_charge_e": -1.75, "bader_charges_e": {"C1": -0.97, "C2": 0.73, "N3": -1.5}, "work_function_eV": {"clean": 4.84, "with_it": 5.02}, "d_band_centre_of_the_bonded_atoms_when_clean_eV": -2.06, "largest_move_of_a_slab_atom_Å": 0.57, "wavenumbers_cm-1": "275i 217 328 338 376 446 479 592 1748", "structure_Å": "C1 0.00 0.00 0.81; C2 -0.81 1.93 1.10; N3 -1.91 2.15 1.56; Rh(s) -0.86 -0.78 -0.75; Rh(s) 0.55 1.76 -0.34; Si(s) 1.70 -0.61 0.43; Si(s) -3.19 2.53 0.22"}}, "run_times": ["a search for a fragment's poses with the learned potential PET-MAD (99 atoms): 449 s on 16 vCPUs (AMD EPYC).", "a search for a step's saddles with the learned potential PET-MAD (99 atoms): 569 s on 16 vCPUs (AMD EPYC).", "rev-vdW-DF2 search for a saddle and its ends in our DFT code, with the learned potential PET-MAD choosing the steps, 2 runs (99 atoms): 534 to 1,382 s each on 16 vCPUs (AMD EPYC, Intel Xeon).", "rev-vdW-DF2 relaxation of a slab in our DFT code (96 atoms): 34 s on 16 vCPUs (AMD EPYC).", "rev-vdW-DF2 single point on a slab in our DFT code, with a search for lower electronic states, 3 runs (96 to 99 atoms): 20 to 336 s each on 16 vCPUs (AMD EPYC).", "r²SCAN+rVV10 single point on a slab in our DFT code, with a search for lower electronic states, 2 runs (96 to 99 atoms): 98 to 195 s each on 16 vCPUs (AMD EPYC).", "optB88-vdW single point on a slab in our DFT code, with a search for lower electronic states, 2 runs (96 to 99 atoms): 34 to 35 s each on 16 vCPUs (AMD EPYC).", "RPBE single point on a slab in our DFT code, with a search for lower electronic states, 2 runs (96 to 99 atoms): 19 to 26 s each on 16 vCPUs (AMD EPYC).", "searches for saddles and their ends with a learned potential, and not DFT (99 atoms): 14 s on one shared H100.", "rev-vdW-DF2 force constants of an adsorbate by finite differences in our DFT code (99 atoms): 931 s on 16 vCPUs (Intel Xeon)."]}